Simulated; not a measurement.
{"formula": "C6H8FeN8O2S2", "space_group": "C2/c", "property": "band gap", "method": {"name": "HSE06, without phonons or spin–orbit coupling", "program": "dft", "known_error": "In our tests on 44 magnetic insulators of 3d metals, HSE06 missed the measured gap, mostly an edge of absorption, by 0.7 eV on average, and was usually too wide."}, "notes": ["The least direct gap is taken within one spin.", "Excitations within a partly filled d shell can absorb light far below this gap.", "Coordinates of k are in the reciprocal axes of the conventional cell.", "The remaining notes are on the crystal's structure and ground state.", "r²SCAN+rVV10 can choose the wrong magnetic order, or give one to a crystal that really has none."], "caution": "The crystal's structure or ground state is in some doubt; see the notes after the results.", "values": {"band_gap_eV": 3.13, "gap_type": "indirect, but nearly direct", "valence_top_at": "zone-boundary point k = (0.5, 0.5, −0.5)", "conduction_bottom_at": "Γ", "least_direct_gap_eV": 3.16, "least_direct_gap_at": "Γ"}, "structure": {"cell": {"a": 19.07, "b": 5.81, "c": 11.693, "beta": 112.07}, "sites": [["Fe", "4c", 0.25, 0.25, 0], ["C", "8f", 0.0841, 0.0953, 0.8523], ["C", "8f", 0.0852, 0.2094, 0.2431], ["C", "8f", 0.129, 0.4145, 0.5466], ["O", "8f", 0.2467, 0.4607, 0.8509], ["N", "8f", 0.0387, 0.0621, 0.2723], ["N", "8f", 0.1542, 0.047, 0.8715], ["N", "8f", 0.1551, 0.1458, 0.3031], ["N", "8f", 0.1745, 0.4595, 0.0358], ["H", "8f", 0.0653, 0.3526, 0.1798], ["H", "8f", 0.0636, 0.2339, 0.8926], ["H", "8f", 0.2175, 0.0513, 0.1895], ["H", "8f", 0.225, 0.3837, 0.3377], ["S", "8f", 0.0656, 0.2434, 0.5604]], "relaxed_in": "r²SCAN+rVV10", "starting_structure": "a measured one from the Crystallography Open Database"}, "ground_state": {"method": "r²SCAN+rVV10", "program": "dft", "energy_above_hull_meV_per_atom": 295, "band_gap_eV": 1.04, "magnetic_order": "ferromagnetic", "kind_of_order_is_decided_in_this_method": false}, "notes_on_the_results": {"notes": ["Both edges belong to the minority spin.", "The remaining notes are on the crystal's structure and ground state.", "The magnetic order is undecided, since the lowest states are too close to rank with confidence."]}, "run_times": {"this_property": ["HSE06 single point with band energies (54 atoms, 16 k-points, bands at 4 k-points, spin-polarised): 88 s on 32 vCPUs (AMD EPYC)."]}}